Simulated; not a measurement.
{"formula": "CeNiSi", "space_group": "I4_1md", "property": "orbital make-up of the electronic states", "method": {"name": "r²SCAN, with Löwdin's projections of the states", "program": "our DFT code", "known_error": "In our tests on 61 crystals, our DFT code and VASP agreed within 0.05 eV on a centre and 1 point on a share nine times in ten, but another choice of orbitals often changes a share by 10 to 60% of itself, and typically moves a centre by 0.1 eV, or by 0.3 for an early metal's d and 0.7 for a metal's p."}, "notes": ["Our DFT code projects the states on free atoms' orbitals, made orthogonal by Löwdin's method, and our own script averages over energy, so counts and shares are approximate.", "A shell's centre is the mean energy of the middle 80% of its filled states, over all its element's atoms, and its marks are the means around their 10% and 90% points. Its count includes its share of the bonds, so a formally empty shell has one too.", "Energies are from the Fermi level, and states are counted down to −12 eV, or −17 for Ce 5d and Si 3p. A shell may have gaps between its marks, so its centre is a mean and needn't be a level. Weight in a distant band can pull a mark far out, and the centre too.", "Densities of states are of both spins, and are converged to about 5%, except beside narrow peaks and in dips. Those at the Fermi level are averaged over about 0.1 eV, so beside a steep edge they take in its tail.", "The rest of the states lies in shells that aren't named, such as most elements' outer s, or in no orbital, as between the atoms. Most metals' empty p shells aren't projected on, so their neighbours' counts and shares take in part of that weight.", "The d shell of Ce is wide enough to take in part of the neighbours' states, so its weight in the filled states and at the Fermi level can be too high.", "These states are calculated without spin–orbit coupling, which would split Ce 4f.", "The remaining notes are on the crystal's structure and ground state.", "r²SCAN leaves the 4f electron of trivalent Ce at the Fermi level, which can make an insulator a metal. A partly filled 4f shell has several states in r²SCAN, and a calculation can end in one that is up to 0.1 eV per atom above the lowest.", "r²SCAN can give a metal moments that are too large, or that the real one lacks, and can choose the wrong order."], "values": {"filled_shells": {"Ce 5d": {"electrons_per_atom": 2.4, "centre_eV": -2.42, "lower_mark_eV": -6.7, "upper_mark_eV": -0.3}, "Ce 4f": {"electrons_per_atom": 1.0, "centre_eV": -0.61, "lower_mark_eV": -2.3, "upper_mark_eV": -0.1}, "Ni 3d": {"electrons_per_atom": 8.8, "centre_eV": -2.1, "lower_mark_eV": -3.2, "upper_mark_eV": -1.0}, "Si 3p": {"electrons_per_atom": 3.0, "centre_eV": -2.42, "lower_mark_eV": -4.3, "upper_mark_eV": -0.5}}, "states_at_the_fermi_level_per_eV_per_atom": 1.29, "mean_states_per_eV_per_atom_in_ranges_from_the_fermi_level": {"−1.5 to 0 eV": 0.94, "−0.3 to 0 eV": 1.21, "0 to 0.3 eV": 1.25, "0 to 1.5 eV": 3.3}, "shares_at_the_fermi_level_percent": {"Ce 4f": 56, "Ce 5d": 17, "Ni 3d": 12, "Si 3p": 11, "the rest": 4}, "states_at_the_fermi_level_per_eV_per_atom_of_its_element": {"Ce 5d": 0.67, "Ce 4f": 2.16, "Ni 3d": 0.47, "Si 3p": 0.43}}, "structure": {"cell": {"a": 4.038, "c": 13.893}, "sites": [["Ce", "4a", 0, 0, 0], ["Ni", "4a", 0, 0, 0.4121], ["Si", "4a", 0, 0, 0.5808]], "relaxed_in": "r²SCAN", "starting_structure": "a calculated one from the Materials Project"}, "ground_state": {"method": "r²SCAN", "program": "our DFT code", "energy_above_hull_meV_per_atom": 4, "magnetic_order": "ferromagnetic"}, "notes_on_the_results": {"notes": ["Within 1.5 eV of the Fermi level the density of states, per eV and atom and averaged over about 0.1 eV, is highest (5.56) at +0.95 eV. It stays above half of that from +0.38 to +1.23 eV. Within 1.5 eV of the Fermi level it is lowest (0.44) at −1.35 eV."]}, "run_times": {"this_property": ["Our DFT code, r²SCAN single point with density of states (6 atoms, 9×9×9 k-mesh, 17×17×17 k-mesh for the density of states, spin-polarised): 63 s on 16 vCPUs (AMD EPYC)."]}}